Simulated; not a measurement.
{"formula": "CoAsO4", "space_group": "C2/m", "property": "electronic permittivity and Born charges", "method": {"name": "HSE06 perturbation theory, with the ions held, on the structure from r²SCAN+U+rVV10 (U = 2.3 eV on Co)", "program": "dft", "known_error": "In our tests of HSE06 on 19 crystals without moments, the electronic permittivity was typically 2% from the measured one, and at worst 35% too low."}, "notes": ["The indices and the reflectance, at normal incidence, hold well below the gap and above the vibrations, and the polarisability is by Clausius and Mossotti's relation. A single permittivity is a mean over directions, and the single index and the reflectance follow from the mean electronic permittivity. The principal indices are listed lowest first, and the birefringence is their spread.", "Tensors have x along a and y in the plane of a and b, and a Born tensor is that of the atom at its site's listed position, with a row for each direction of the field. An element's sites are numbered in the structure's order.", "The structure's stability wasn't tested in HSE06.", "The remaining notes are on the crystal's structure and ground state.", "In a compound of low-spin Fe, Co or Ni without moments, the gap in r²SCAN+U+rVV10 can be too wide as well as too narrow."], "caution": "The crystal's structure or ground state is in some doubt; see the notes after the results.", "structure": {"cell": {"a": 10.242, "b": 2.823, "c": 4.839, "beta": 118.79}, "sites": [["Co", "2a", 0, 0, 0], ["As", "2d", 0, 0.5, 0.5], ["O", "4i", 0.1095, 0, 0.4505], ["O", "4i", 0.3972, 0, 0.0756]], "relaxed_in": "r²SCAN+U+rVV10 (U = 2.3 eV on Co)", "starting_structure": "a calculated one from the Alexandria database"}, "values": {"electronic_permittivity": 4.37, "refractive_index": 2.09, "principal_refractive_indices": [1.625, 2.276, 2.3], "birefringence": 0.674, "reflectance_below_the_gap": 0.124, "electronic_polarisability_Å3_per_formula_unit": 7.74, "electronic_permittivity_tensor": [[3.28, 0, -1.13], [0, 5.18, 0], [-1.13, 0, 4.65]], "born_charges_e": [{"site": "Co", "mean": 2.23, "tensor": [[1.33, 0, -0.9], [0, 3.07, 0], [-0.89, 0, 2.27]]}, {"site": "As", "mean": 4.35, "tensor": [[3.01, 0, -1.55], [0, 5.48, 0], [-1.67, 0, 4.57]]}, {"site": "O1", "mean": -1.73, "tensor": [[-1.1, 0, 0.73], [0, -2.07, 0], [0.52, 0, -2.02]]}, {"site": "O2", "mean": -1.56, "tensor": [[-1.07, 0, 0.49], [0, -2.21, 0], [0.75, 0, -1.4]]}]}, "ground_state": {"method": "r²SCAN+U+rVV10", "program": "dft", "energy_above_hull_meV_per_atom": 87, "magnetic_order": "none"}, "notes_on_the_results": {"notes": ["Light that passes straight through the layers has indices of 2.276 and 2.299, which differ by 0.023.", "The remaining notes are on the crystal's structure and ground state.", "Another structure of this formula, one built by analogy with a form of RhAsO₄, in space group I4_1md, lies 68 meV per atom below the crystal."]}, "run_times": {"this_property": ["HSE06 single point (6 atoms, 45 k-points): 6 s on 16 vCPUs (Intel Xeon).", "HSE06 DFPT permittivity and Born charges with their ground state (6 atoms, 45 k-points, further k-points of its own for the field's response): 27 s on 16 vCPUs (Intel Xeon).", "Together these used 8.8 vCPU-minutes."]}}